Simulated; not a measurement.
{"formula": "La3Cu3Sb4", "space_group": "I-43d", "property": "point defect", "of": {"defect": "interstitial H"}, "method": {"name": "HSE06 supercell at one k-point, with the atoms held where r²SCAN left them after a search in PBEsol, and corrected for its size", "program": "VASP 6.6.1, with our DFT code for the band gap and the permittivities, and pydefect 0.10.1 for the correction", "known_error": "Hydrogen's levels were 0.09 eV from measured ones on average in eight semiconductors."}, "notes": ["Charges from +1 to −1 were calculated, in a supercell of 60 atoms whose images lie 9.9 Å apart. There, at one mean-value k-point, away from Γ, VASP relaxed eleven defect structures with PBEsol, and then, with r²SCAN, the best at each charge that the defect held. A relaxation stops, often at its first step in the second functional, once it is predicted to gain under 4 meV more in the first or 8 meV in the second, and that gain is counted. One that runs out of steps may have up to 50 meV left. The size correction (after Kumagai and Oba) uses a static permittivity of 25, from our DFT code's perturbation theory with r²SCAN. That functional gives this crystal a direct gap of only 0.43 eV, so the permittivity is a rough one, from a coarse k-mesh that avoids the points of high symmetry.", "Only its likeliest places were calculated, so a lower one may have been missed. Only the nearest neighbours are listed, so longer bonds may be left out.", "A shallow level's depth isn't the hybrid's own, since the model takes its mass and permittivity from the study in r²SCAN."], "caution": "Some of these results are doubtful; see the notes after them.", "values": {"host_band_gap_eV": 0.54, "stable_charges": [1, 0], "transition_levels": [{"charges": "+1/0", "above_valence_band_eV": 0.54, "below_conduction_band_eV": 0.0, "kind": "shallow donor"}]}, "structure": {"cell": {"a": 9.888}, "sites": [["La", "12a", 0.375, 0, 0.25], ["Cu", "12b", 0.875, 0, 0.25], ["Sb", "16c", 0.0779, 0.0779, 0.0779]], "relaxed_in": "r²SCAN", "starting_structure": "a calculated one from the Materials Project"}, "ground_state": {"method": "r²SCAN", "program": "our DFT code", "energy_above_hull_meV_per_atom": 0, "magnetic_order": "none"}, "notes_on_the_results": {"notes": ["VASP then ran HSE06 on three of the defect's structures and on the perfect cell, with the atoms held. Those are the states that were stable in r²SCAN or might become so, and the hybrid hasn't tested any other charge. The valence-band top is the perfect cell's highest level, moved by r²SCAN's step from its k-point to the true top, and the gap of 0.5 eV is HSE06's by our DFT code. These values leave out spin–orbit coupling, which narrows the ground state's gap by 0.10 eV.", "As the Fermi level rises through the gap, the defect's charge goes from +1 to 0. (+1/0) is shallow: no deeper state of its electron was found, and a hydrogen-like model with a calculated band mass of 0.29 free-electron masses binds it by under 0.01 eV. No negative state was found to be stable in the gap (though the crossing (+1/−1) lies only 0.18 eV inside the conduction band).", "Counting from the valence-band top, the study from r²SCAN's energies, in the same gap, has (+1/0) shallow, under 0.01 eV from the conduction-band bottom by a hydrogen-like model.", "At a charge of +1, it has 1 Sb at 1.85 Å.", "Much of the conduction-band bottom lies on La, whose 4f levels r²SCAN misplaces, so the defect's levels are less sure than usual.", "The remaining notes are on the crystal's structure and ground state.", "The ground state's band edges weren't searched for again with spin–orbit coupling, so its gap with that may be too wide.", "In r²SCAN, a gap as narrow as this crystal's is often half the real one, or less."]}, "run_times": {"this_property": ["Our DFT code, r²SCAN single point (20 atoms, 3×3×3 k-mesh): 12 s on 4 vCPUs (Intel Xeon 6975P-C).", "Our DFT code, HSE06 single point with band energies (20 atoms, 32 k-points, bands at 1 k-point): 5.2 min on 16 vCPUs (Intel Xeon).", "Our DFT code, r²SCAN single point with band energies (20 atoms, 4×4×4 k-mesh, bands at 4 k-points): 39 s on 4 vCPUs (Intel Xeon).", "Our DFT code, r²SCAN DFPT permittivity and Born charges with their ground state (20 atoms, 3×3×3 k-mesh): 15 min on 16 vCPUs (Intel Xeon).", "Our DFT code, r²SCAN DFPT Γ-point phonons with their ground state (20 atoms, 3×3×3 k-mesh): 24 min on 16 vCPUs (AMD EPYC).", "pydefect, finite-size charge corrections, 13 runs: 2 to 3 s each on 4 vCPUs (AMD EPYC), summing to 29 s.", "Its runs, timed or not, include those on the perfect crystal, and the semilocal search for the defect's structures."]}}